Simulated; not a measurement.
{"series": "B crossing amorphous W–N", "what_changes": "the share of N", "about": "These values are gathered from the members' own records, and the series may have further members that aren't given here. A pair of members is compared in the methods that have both. The methods disagree on it if two put it in opposite orders, each by more than any stated margin, and it's otherwise too close to tell if one is within that margin. Signs are counted likewise. A percentage is null where the mean size is within the margin. Agreement between methods doesn't show that they're right.", "quantities": [{"quantity": "the solution energy at a cell's lowest site, from the element's gas (or diamond, or α-boron), in eV", "methods_and_checks": ["Plane-wave PAW DFT in VASP 6.6.1, as means over periodic cells of 100 to 120 atoms that learned potentials quenched. The learned potential PET-MAD-S 1.6 mapped the guest's sites and hops. r²SCAN chose among them, and relaxed the lowest site and the highest saddle. PBEsol and RPBE are single points on those structures, scaled to their own volumes of the host, and may themselves prefer others. No value includes vibrations, and the search can miss a lower site or chain. Between the cells of one glass, the activation energy of diffusion has a standard deviation of about 15%. The solution energy's is 0.06 eV for H in alloys and 0.2 eV in nitrides and carbides (of a typical 0.4 eV), 0.2 to 0.3 eV for N, O and F (about 10%), 0.3 to 0.4 eV for B, C and Cl (35 to 50%), and 0.2, 0.45 and 0.7 eV for He, S and Ar (about 20%). Br's is 0.7 eV, as large as its typical value. A smaller difference between two hosts may be chance. This sort of case hasn't been checked against measurements. For H in metallic glasses, the same calculation mostly gave barriers that were too high, by 30 to 80%, and too low a D."], "members": [{"member": "amorphous W₂N", "note": "Its record lists doubts.", "r²SCAN": -1.53, "PBEsol": -1.51, "RPBE": -1.44}, {"member": "amorphous WN", "note": "Its record lists doubts.", "r²SCAN": -1.13, "PBEsol": -1.19, "RPBE": -1.01}], "agreement": {"margin": 0.05, "all methods": {"on_each_member's_sign": {"agree": 2, "disagree": 0}, "on_each_pair's_order": {"agree": 1, "disagree": 0}}, "PBEsol against r²SCAN": {"on_each_member's_sign": {"agree": 2, "disagree": 0}, "on_each_pair's_order": {"agree": 1, "disagree": 0}, "mean_difference": -0.02, "mean_absolute_difference_as_percent_of_the_mean_size": 3.0, "mean_absolute_difference_in_changes_between_members_as_percent_of_their_mean_size": 20.0}, "RPBE against r²SCAN": {"on_each_member's_sign": {"agree": 2, "disagree": 0}, "on_each_pair's_order": {"agree": 1, "disagree": 0}, "mean_difference": 0.105, "mean_absolute_difference_as_percent_of_the_mean_size": 7.9, "mean_absolute_difference_in_changes_between_members_as_percent_of_their_mean_size": 7.5}}}, {"quantity": "the activation energy of permeation: the highest saddle on the lowest endless chain, from the element's gas (or diamond, or α-boron), in eV", "methods_and_checks": ["Plane-wave PAW DFT in VASP 6.6.1, as means over periodic cells of 100 to 120 atoms that learned potentials quenched. The learned potential PET-MAD-S 1.6 mapped the guest's sites and hops. r²SCAN chose among them, and relaxed the lowest site and the highest saddle. PBEsol and RPBE are single points on those structures, scaled to their own volumes of the host, and may themselves prefer others. No value includes vibrations, and the search can miss a lower site or chain. Between the cells of one glass, the activation energy of diffusion has a standard deviation of about 15%. The solution energy's is 0.06 eV for H in alloys and 0.2 eV in nitrides and carbides (of a typical 0.4 eV), 0.2 to 0.3 eV for N, O and F (about 10%), 0.3 to 0.4 eV for B, C and Cl (35 to 50%), and 0.2, 0.45 and 0.7 eV for He, S and Ar (about 20%). Br's is 0.7 eV, as large as its typical value. A smaller difference between two hosts may be chance. This sort of case hasn't been checked against measurements. For H in metallic glasses, the same calculation mostly gave barriers that were too high, by 30 to 80%, and too low a D."], "members": [{"member": "amorphous W₂N", "note": "Its record lists doubts.", "r²SCAN": 1.58, "PBEsol": 1.53, "RPBE": 1.46}, {"member": "amorphous WN", "note": "Its record lists doubts.", "r²SCAN": 2.14, "PBEsol": 1.88, "RPBE": 1.98}], "agreement": {"margin": 0.05, "all methods": {"on_each_member's_sign": {"agree": 2, "disagree": 0}, "on_each_pair's_order": {"agree": 1, "disagree": 0}}, "PBEsol against r²SCAN": {"on_each_member's_sign": {"agree": 2, "disagree": 0}, "on_each_pair's_order": {"agree": 1, "disagree": 0}, "mean_difference": -0.155, "mean_absolute_difference_as_percent_of_the_mean_size": 8.3, "mean_absolute_difference_in_changes_between_members_as_percent_of_their_mean_size": 37.5}, "RPBE against r²SCAN": {"on_each_member's_sign": {"agree": 2, "disagree": 0}, "on_each_pair's_order": {"agree": 1, "disagree": 0}, "mean_difference": -0.14, "mean_absolute_difference_as_percent_of_the_mean_size": 7.5, "mean_absolute_difference_in_changes_between_members_as_percent_of_their_mean_size": 7.1}}}, {"quantity": "the activation energy of diffusion: the highest saddle on the lowest endless chain, over the lowest site, in eV", "methods_and_checks": ["Plane-wave PAW DFT in VASP 6.6.1, as means over periodic cells of 100 to 120 atoms that learned potentials quenched. The learned potential PET-MAD-S 1.6 mapped the guest's sites and hops. r²SCAN chose among them, and relaxed the lowest site and the highest saddle. PBEsol and RPBE are single points on those structures, scaled to their own volumes of the host, and may themselves prefer others. No value includes vibrations, and the search can miss a lower site or chain. Between the cells of one glass, the activation energy of diffusion has a standard deviation of about 15%. The solution energy's is 0.06 eV for H in alloys and 0.2 eV in nitrides and carbides (of a typical 0.4 eV), 0.2 to 0.3 eV for N, O and F (about 10%), 0.3 to 0.4 eV for B, C and Cl (35 to 50%), and 0.2, 0.45 and 0.7 eV for He, S and Ar (about 20%). Br's is 0.7 eV, as large as its typical value. A smaller difference between two hosts may be chance. This sort of case hasn't been checked against measurements. For H in metallic glasses, the same calculation mostly gave barriers that were too high, by 30 to 80%, and too low a D."], "members": [{"member": "amorphous W₂N", "note": "Its record lists doubts.", "r²SCAN": 3.11, "PBEsol": 3.04, "RPBE": 2.9}, {"member": "amorphous WN", "note": "Its record lists doubts.", "r²SCAN": 3.28, "PBEsol": 3.07, "RPBE": 2.99}], "agreement": {"margin": 0.05, "all methods": {"on_each_member's_sign": {"agree": 2, "disagree": 0}, "on_each_pair's_order": {"agree": 0, "disagree": 0, "too_close_to_tell": 1}}, "PBEsol against r²SCAN": {"on_each_member's_sign": {"agree": 2, "disagree": 0}, "on_each_pair's_order": {"agree": 0, "disagree": 0, "too_close_to_tell": 1}, "mean_difference": -0.14, "mean_absolute_difference_as_percent_of_the_mean_size": 4.4, "mean_absolute_difference_in_changes_between_members_as_percent_of_their_mean_size": 82.4}, "RPBE against r²SCAN": {"on_each_member's_sign": {"agree": 2, "disagree": 0}, "on_each_pair's_order": {"agree": 1, "disagree": 0}, "mean_difference": -0.25, "mean_absolute_difference_as_percent_of_the_mean_size": 7.8, "mean_absolute_difference_in_changes_between_members_as_percent_of_their_mean_size": 47.1}}}]}